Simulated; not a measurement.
{"material": "amorphous N₄₀Si₃₀B₁₅H₁₅ at 2.541 g/cm³", "nominal_atomic_percent": {"B": 15.0, "H": 15.0, "N": 40.0, "Si": 30.0}, "how_its_cells_were_made": "Learned potentials (NEPs) cooled 6 melts of about 113 atoms (starting temperature 3700 to 4000 K) at 8 to 8.8 K/ps, at the stated density. Of several coolings of each, the amorphous one of lowest energy was annealed by the learned potential PET-MAD. The amorphous ones were 6 from the NEP fitted to PBEsol. VASP, in r²SCAN+rVV10 without spin, then relaxed each glass's atoms at 0 K. Springs hindered gas molecules from forming while it was hot. The density is an input. So fast a quench leaves far more dangling bonds than a real film has, and the composition may really crystallise or unmix.", "cell": "Number 3 of 6. One cell's values scatter about the glass's.", "atoms_in_the_cell": {"B": 17, "H": 17, "N": 46, "Si": 34}, "structure": {"method": "A learned potential's quench, last relaxed in r²SCAN+rVV10 by our DFT code.", "cubic_cell_side_angstrom": 10.556, "positions_angstrom": {"B": [[7.09, 3.84, 9.18], [8.07, 3.22, 0.54], [9.72, 4.33, 5.28], [3.98, 1.09, 9.08], [2.42, 5.9, 5.57], [7.23, 0.0, 6.04], [1.34, 7.46, 7.27], [0.12, 9.26, 8.52], [1.92, 4.28, 5.15], [8.84, 2.06, 5.63], [5.01, 7.69, 9.79], [8.4, 8.22, 1.79], [5.41, 2.73, 10.39], [3.83, 6.9, 7.59], [0.5, 2.58, 6.42], [10.5, 6.76, 4.97], [0.57, 5.16, 7.04]], "H": [[8.5, 5.14, 2.07], [1.57, 4.86, 10.17], [5.3, 1.55, 1.59], [1.44, 7.52, 0.4], [2.6, 3.38, 5.58], [1.18, 10.01, 2.13], [6.87, 5.75, 0.79], [3.3, 8.88, 2.49], [2.53, 10.24, 5.9], [2.63, 6.59, 4.6], [3.85, 7.77, 10.12], [0.57, 7.37, 4.14], [0.98, 9.88, 5.7], [3.45, 3.98, 8.07], [2.77, 9.36, 10.22], [2.61, 6.72, 2.8], [6.99, 5.39, 3.33]], "N": [[5.08, 6.97, 8.42], [3.71, 6.06, 6.47], [7.24, 2.94, 8.08], [5.24, 1.67, 9.4], [1.48, 1.32, 3.96], [1.54, 3.93, 9.75], [3.93, 10.48, 8.16], [9.94, 3.13, 2.88], [1.98, 4.09, 3.54], [7.64, 0.58, 9.92], [7.7, 8.5, 0.55], [9.66, 9.48, 9.49], [6.46, 5.34, 6.61], [10.15, 1.56, 5.9], [5.55, 7.01, 4.55], [2.74, 1.5, 9.63], [7.81, 7.95, 3.06], [9.3, 7.56, 5.56], [0.14, 8.06, 7.78], [9.55, 6.7, 10.21], [6.68, 0.16, 7.39], [7.4, 5.23, 9.1], [5.7, 9.08, 9.56], [6.77, 3.29, 10.52], [9.25, 3.9, 10.43], [7.91, 7.59, 8.15], [4.27, 1.44, 5.54], [0.46, 3.95, 5.86], [10.45, 1.58, 9.66], [9.78, 5.49, 7.71], [4.8, 9.09, 6.42], [4.77, 4.17, 4.7], [9.42, 0.59, 1.46], [1.26, 10.13, 8.32], [9.72, 9.95, 3.95], [9.84, 5.46, 4.4], [1.38, 2.63, 1.25], [2.63, 7.76, 7.91], [9.87, 8.33, 1.74], [8.57, 3.49, 5.62], [7.13, 9.32, 5.26], [7.79, 1.12, 5.32], [1.09, 6.41, 6.25], [4.23, 3.4, 0.35], [0.43, 5.63, 1.8], [1.39, 2.39, 7.5]], "Si": [[9.31, 0.42, 10.27], [5.54, 8.66, 4.96], [0.11, 7.07, 0.89], [1.04, 2.68, 2.94], [8.69, 2.09, 2.16], [8.63, 8.08, 9.7], [10.28, 9.88, 2.31], [0.16, 3.02, 10.55], [4.19, 9.77, 3.29], [0.29, 0.32, 4.9], [9.1, 5.3, 9.32], [1.27, 1.19, 8.72], [9.75, 4.91, 2.8], [5.53, 9.53, 7.94], [7.04, 1.56, 3.74], [6.64, 6.32, 8.04], [4.18, 4.81, 1.41], [3.77, 3.65, 3.41], [1.97, 3.99, 7.97], [6.8, 1.35, 8.63], [5.52, 2.68, 5.19], [5.65, 6.6, 0.94], [3.28, 1.28, 4.02], [6.69, 9.85, 0.18], [2.07, 5.44, 2.31], [2.68, 9.26, 8.76], [9.32, 7.17, 7.2], [6.49, 6.77, 3.11], [5.87, 0.26, 2.13], [3.86, 10.55, 6.36], [2.67, 2.82, 0.12], [5.09, 5.65, 5.56], [8.56, 8.68, 4.5], [7.1, 3.72, 6.51]]}}, "density": {"method": "It's an input.", "g_per_cm3": 2.54}, "pressure": {"method": "The static pressure at that density, in r²SCAN+rVV10 by our DFT code.", "known_error": "It was within 1.5 GPa of VASP's in 19 films. It depends on the quench, and isn't a prediction of a deposited film's stress.", "gpa": 1.4}, "thermal_conductivity": {"method": "Calculated by the harmonic theory of Allen and Feldman, in r²SCAN+rVV10 without spin, by our plane-wave PAW DFT code. That relaxed the cell's atoms again at its volume, to 0.003 eV/Å, and found its force constants by perturbation theory, at 500 eV and the k-point (¼, ¼, ¼). They were interpolated to 4×4×4 wavevectors, with the long-ranged forces of the Born charges. A mode's diffusivity sums its couplings to the others by the heat flux, and we gave that sum's delta function a Gaussian's standard deviation of 1.9 meV, which is four spacings of the lower half of the modes. The modes have Bose–Einstein statistics, and the structure is frozen at every temperature. Anharmonicity, the long free paths of sound waves, any electrons' heat and a film's interfaces are left out.", "known_error": "It failed its check, and can read far too low. For 17 films of silicon nitride, silicon and carbon at room temperature, it gave a median 0.7 of the measured value, and 0.4 to 1.0 for eight in ten. It told them apart no better than one constant does. Hydrogenated silicon came out at a third of the measured value, and a bulk diamond-like carbon at under a tenth. Three carbon films read 0.8 to 1.5 at room temperature, and 0.4 to 0.9 at 100 K.", "cautions": ["Some of these results are doubtful; see the notes after them."], "at_300_k_w_per_m_k": 1.06, "along_x_y_and_z_at_300_k_w_per_m_k": [1.04, 1.08, 1.06], "by_temperature_w_per_m_k": {"100 K": 0.409, "150 K": 0.641, "200 K": 0.82, "250 K": 0.956, "300 K": 1.06, "400 K": 1.2, "500 K": 1.29, "600 K": 1.35}, "notes_on_the_results": {"cautions": ["In this cell, halving or doubling the Gaussian changes the value at 100 K by 16%."]}}, "dielectric_response": {"method": "Perturbation theory in r²SCAN+rVV10 by our DFT code, on a shifted 2×2×2 mesh, with the ions' part from the harmonic modes at Γ. One soft mode can dominate that part in a cell.", "known_error": "These weren't checked against measurements, and defect levels in a quenched cell's gap can inflate them. In 16 cells the electronic constant was a median 7% above that of a method in VASP, and the static one 11%.", "electronic_dielectric_constant": 4.64, "static_dielectric_constant": 7.78, "mean_born_charges_e": {"B": 1.84, "H": -0.39, "N": -2.47, "Si": 2.62}}, "run_times": ["r²SCAN+rVV10 relaxation, perturbation theory with a field and Allen–Feldman sums in our DFT code (114 atoms): 601 s on 16 vCPUs (AMD EPYC)."]}